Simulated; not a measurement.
{"formula": "Ag2ZrTeO6", "space_group": "Fm-3m", "property": "relaxed structure and formation energy", "method": {"name": "r²SCAN", "program": "dft", "known_error": "On oxides and halides in our tests, it missed measured formation enthalpies by 0.07 eV per atom and volumes by 1% on average. Its competing phases and elements may have used any of our builds. Put on one zero, their energies agreed within 0.13 meV per atom in nine of ten, but about one magnetic run in fifty ended in another state."}, "notes": ["A learned potential took the relaxation's first steps, and DFT finished it. No distortion of lower symmetry was looked for, except any that an order of spins or orbitals brings, so the crystal may be unstable against one.", "The values with spin–orbit coupling rest on a further run, with no atom moved. All the others leave it out.", "The hull is built from a list of measured and predicted phases of these elements, in the same method. Most of those were relaxed by a learned potential and then loosely by DFT, which in a few left the potential's cell as it was.", "In our tests the cohesive energies of 22 transition metals missed by 0.4 eV per atom on average, and a compound carries its elements' errors in proportion.", "Our list of phases has no other structure of this formula, so none was compared.", "r²SCAN puts Cu's and Ag's filled d levels too high, so such a compound's gap is typically 0.8 to 1.5 eV too narrow, and can close."], "structure": {"cell": {"a": 7.961}, "sites": [["Ag", "8c", 0.25, 0.25, 0.25], ["Zr", "4a", 0, 0, 0], ["Te", "4b", 0.5, 0.5, 0.5], ["O", "24e", 0.2603, 0, 0]], "relaxed_in": "r²SCAN", "before_relaxation": {"source": "a calculated one from the Alexandria database", "space_group": "Fm-3m", "cell": {"a": 8.07}, "sites": [["Ag", "8c", 0.25, 0.25, 0.25], ["Zr", "4a", 0, 0, 0], ["Te", "4b", 0.5, 0.5, 0.5], ["O", "24e", 0.2603, 0, 0]]}}, "values": {"formation_energy_eV_per_atom": -1.562, "energy_above_hull_meV_per_atom": 36, "cohesive_energy_eV_per_atom": 4.64, "band_gap_eV": 2.27, "gap_is_direct": false, "least_direct_gap_eV": 2.64, "density_g_per_cm3": 6.98, "volume_Å3_per_atom": 12.61, "magnetic_order": "none", "formation_energy_with_spin_orbit_eV_per_atom": -1.553, "band_gap_with_spin_orbit_eV": 2.23, "least_direct_gap_with_spin_orbit_eV": 2.64, "dimensions_of_bonding": 3, "is_polar": false, "nearest_neighbours_Å": {"Te–O": 1.91, "Zr–O": 2.07, "Ag–O": 2.82}, "neighbours": {"Ag": "12 O at 2.82 Å [AgO₁₂ cuboctahedron]", "Zr": "6 O at 2.07 Å [ZrO₆ octahedron]", "Te": "6 O at 1.91 Å [TeO₆ octahedron]", "O": "1 Te at 1.91 Å, 1 Zr at 2.07 Å (Te–O–Zr 180°) and 4 Ag at 2.82 Å"}, "shortest_distances_of_other_pairs_Å": {"Ag–Zr": 3.45, "Ag–Ag": 3.98}, "lowest_mixture_of_other_formulas": [{"formula": "Ag2TeO4", "space_group": "C2/c", "share_of_atoms": 0.7, "formation_energy_eV_per_atom": -0.679, "structure_is_from": "the Materials Project"}, {"formula": "ZrO2", "space_group": "P2_1/c", "share_of_atoms": 0.3, "formation_energy_eV_per_atom": -3.742, "structure_is_from": "the Materials Project"}], "energy_above_that_mixture_meV_per_atom": 36}, "notes_on_the_results": {"notes": ["Through its 12 O, Ag shares faces with 6 Ag, 4 Zr and 4 Te, and corners with 12 Ag. Through its 6 O, Zr shares faces with 8 Ag, and corners with 6 Te. Through its 6 O, Te shares faces with 8 Ag, and corners with 6 Zr.", "The formation energy is relative to fcc Ag, ω-Zr (lower in r²SCAN than its usual form), trigonal Te and O₂ molecules.", "No moments survive from a start with parallel spins.", "The band gap is indirect, from X to Γ. The least direct gap lies at Γ."]}, "run_times": {"relaxation_and_ground_state": ["The learned potential PET-MAD, first guess at the structure, which DFT may not use (10 atoms): 11 s on 4 vCPUs (AMD EPYC).", "r²SCAN single point, 3 runs (10 atoms): from 5 s (4×4×4 k-mesh) to 8 s (4×4×4 k-mesh, spin-polarised) on 4 vCPUs (AMD EPYC), summing to 19 s.", "r²SCAN relaxation (10 atoms, 4×4×4 k-mesh, 5 steps): 8 s on 4 vCPUs (AMD EPYC).", "r²SCAN single point with band energies, 2 runs (10 atoms, 4×4×4 k-mesh): 6 s (bands at 6 k-points) and 7 s (bands at 33 k-points) on 4 vCPUs (AMD EPYC).", "r²SCAN+SOC single point with band energies (10 atoms, 4×4×4 k-mesh, bands at 6 k-points): 9 s on 4 vCPUs (AMD EPYC).", "Together these used 4.0 vCPU-minutes."]}}